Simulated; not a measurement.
{"subject": "A step of wet etching: the B–N bond of B(OH)₂–NHBH₂, attacked in water by water, helped by H₃PO₄, with 3 further water molecules", "context": "The cluster is a free molecule that stands for one site of boron nitride, with no lattice to hold it. The etchant is met in hot phosphoric acid. Clusters and etchants are crossed systematically, so this needn't be a workable etch, and one step's rate isn't a film's etch rate.", "cluster_smiles": "B[NH:2][B:1](O)O", "etchant_smiles": "[OH2:3].OP(O)(O)=O", "numbered_atoms": "1 is the centre, 2 leaves it, and 3 or an atom like it attacks. Protons on N, O, S and halogens are free to move, so the names are of the starting forms.", "total_charge": 0, "method": {"search": "A learned potential (OrbMol-v2), with a correction for the solvent that we fitted to DFT, searched at random for the complexes, intermediates and saddles, with protons passing directly or by way of the other molecules. It kept only paths on which the named etchant breaks the named bond, though a water may bind the centre too, and which leave the cluster's other bonds whole. So an attack by another of the molecules, on another bond or on a capping group may be faster. Most of that search ran on a quicker network that we taught to copy the potential, which then refined the lowest. All structures are closed shells, so no path by way of radicals, or of the solid's own electrons and holes, was searched.", "structures_and_vibrations": "B3LYP-D4 in PySCF, in a C-PCM continuum of water with SMD's radii (but at least 2 Å for metals), then converged the lowest candidates, followed each saddle downhill to both its ends by relaxations in short steps, and gave the vibrations, by differences of its forces. Its basis is def2-SVP on H to F, and def2-TZVP on heavier atoms without the main groups' f functions, with diffuse functions on N, chalcogens and halogens. Every structure, vibration and energy here is from DFT or beyond. ", "energies": "Final energies are single points by PySCF, in the def2-TZVPD basis with density fitting, in SMD's continuum of water at 25 °C, with SMD18's radii for Br and I and at least 2 Å for each metal. Elements past Kr have def2's scalar-relativistic core potentials, and there is no other relativity, no spin–orbit coupling and no counterpoise correction. The second continuum is C-PCM, with 1.2 times the van der Waals radii (1.32 Å for H, and at least 2.4 Å for metals) and no surface tensions. The values in a vacuum are on the same structures. There most ions with two or more negative charges don't bind their last electrons, which only the basis holds in. CCSD(T) is a composite estimate of its basis limit in a vacuum, with ωB97M-V's solvation energy added: Hartree–Fock in quadruple zeta, MP2's correlation extrapolated from triple and quadruple zeta (both by PySCF), and Psi4's DLPNO-CCSD(T) less its local MP2 in triple zeta, with its normal cut-offs, but for a tight one on pairs and looser ones on triples. The bases are jun-cc-pV(n+d)Z for H, B to F and Al to Cl, cc-pwCVnZ for the d block, and aug-cc-pwCVnZ less its highest diffuse shell for the heavier p block, with core potentials from Cu on. The d block's outer cores and the heavier p block's d shells are correlated, and other cores are frozen. On 14 small reactions of ours, the local approximation was 0.014 eV (0.6% of their mean size) from canonical CCSD(T) on average, and at most 0.04 eV (3%), and bound every complex a little too weakly.", "charges_and_bond_orders": "Charges, Wiberg's bond orders (both in intrinsic atomic orbitals) and frontier levels are ωB97M-V's in SMD. Atoms are numbered by their lines in that point's own structure, and angles are in degrees.", "free_energies": "A free energy adds to each method's energy the zero-point and thermal terms of a rigid rotor and harmonic oscillator, with Grimme's free-rotor entropy for soft modes, at 1 mol/L. Each state is the lowest arrangement that was found for it, with no symmetry number or entropy of conformers, so values are for one bond. Changes of conformer and of hydrogen bonds, the moves of protons away from an intermediate's centre or within the reactants' and products' complexes, and a metal's uptake of water are all taken to be fast.", "barriers_and_rates": "The barrier is the largest rise in free energy along the path, from the separate reactants, their complex, or any intermediate that is reached before that rise's top. B3LYP-D4, with estimated thermal terms, judges which minima off the path are so reached. But where such a minimum seemed deep enough to raise the barrier, and its way in lay within about 30 kJ/mol of that top, ωB97M-V at 25 °C settles it for all methods. Every method's barrier is along the path that is lowest by ωB97M-V, which needn't be its own lowest. Rates are Eyring's, with no tunnelling or recrossing. The continuum is that of pure water at 25 °C at every temperature, which is a rough stand-in for a hot or concentrated bath, and its own entropy is counted in the energy. Bringing molecules together costs a gas's entropy here, so a barrier from the separate reactants probably grows too fast with temperature, by roughly 15 kJ/mol in 100 K, and these rates give no reliable activation energy."}, "known_errors": "These calculations missed their check against measurements, in every method. On 31 measured rates of molecules in water, ωB97M-V's barriers are 13 kJ/mol (17%) off on average, which is over a hundredfold in rate. It orders 49 of 53 clearly different pairs of molecules' rates rightly, but its differences are about as far off as the measured ones are large. Against 19 etch rates of Si, Ge and their compounds, each taken as one site's barrier, it's 27 kJ/mol (30%) off, and orders only 16 of 21 clear pairs rightly, so it doesn't predict selectivities. Its 22 activation energies are 30 kJ/mol (51%) too low on average. No molecule tested an oxidation, fluoride's attack on Si, or any bond of Si or Ge but Si–O, and nothing tested HfO₂, ZrO₂, a low-k film or any III–V compound but AlN. Water's own path also runs in such a bath, so a barrier above water's doesn't mean that this etchant slows the step. In our own tests, three new searches in place of the one, with an earlier and less thorough way of following them up, moved 102 barriers by 4 kJ/mol (6%) on average, 13 of them by over 10, and by at most 26. Converging and vibrating the structures again in a triple-zeta basis on every atom moved 21 smaller cases' barriers by 1.2 kJ/mol (1.4%) on average, and by at most 4. The forces leave out the grid's response. Adding it, on a finer grid, moved 34 structures' free energies by 0.3 kJ/mol on average (0.4% of a typical barrier), and by at most 3.", "separate_reactants": {"about": "The zero of every level is the cluster alone at 1 mol/L, and the etchant together with its waters at 1 mol/L, each in the continuum.", "cluster": {"centre": "B3", "centre's_charge": 0.95, "centre's_neighbours": [{"atoms": "B3–N2", "group": "NH(B), which leaves", "length_ang": 1.45, "bond_order": 0.92, "charge": -0.84, "hydrogen_bonds_accepted": 0}, {"atoms": "B3–O4", "group": "OH", "length_ang": 1.37, "bond_order": 1.01, "charge": -0.74, "hydrogen_bonds_accepted": 0, "angle_from_the_leaving_atom": 123}, {"atoms": "B3–O5", "group": "OH", "length_ang": 1.371, "bond_order": 1.02, "charge": -0.73, "hydrogen_bonds_accepted": 0, "angle_from_the_leaving_atom": 118}], "highest_filled_eV": -11.04, "lowest_empty_eV": 0.712}, "etchant_with_its_waters": {"molecules": "H₃PO₄ + 4 H₂O", "highest_filled_eV": -11.133}}, "mechanism": "associative: the centre takes a new group, and the bond breaks afterwards", "lowest_path_found": [{"point": "the reactants' complex", "molecules": "B₂H₅NO₂ + H₃PO₄ + 4 H₂O", "free_energy_at_25_C_kJ_per_mol": {"ωB97M-V": 23.2, "PBE0-D3(BJ)": 19.0, "r²SCAN-D4": 18.0, "LC-ωPBE-D3(BJ)": 24.5, "ωB97M-V in C-PCM": 23.3}, "energy_without_thermal_terms_by_ωB97M-V_kJ_per_mol": -33.7, "centre": "B3", "centre's_charge": 0.92, "centre's_neighbours": [{"atoms": "B3–N2", "group": "NH(B), which leaves", "length_ang": 1.448, "bond_order": 0.93, "charge": -0.84, "hydrogen_bonds_accepted": 0}, {"atoms": "B3–O4", "group": "OH", "length_ang": 1.375, "bond_order": 1.0, "charge": -0.69, "hydrogen_bonds_accepted": 1, "angle_from_the_leaving_atom": 122}, {"atoms": "B3–O5", "group": "OH", "length_ang": 1.369, "bond_order": 1.02, "charge": -0.71, "hydrogen_bonds_accepted": 1, "angle_from_the_leaving_atom": 122}]}, {"point": "saddle 1", "what": "Between the two ends of its descents, B3–O6 forms.", "unstable_mode_per_cm": "219i", "that_mode_mostly_changes": ["B3–O6"], "free_energy_at_25_C_kJ_per_mol": {"ωB97M-V": 67.7, "PBE0-D3(BJ)": 63.6, "r²SCAN-D4": 58.5, "LC-ωPBE-D3(BJ)": 68.8, "ωB97M-V in C-PCM": 74.6}, "energy_without_thermal_terms_by_ωB97M-V_kJ_per_mol": 2.1, "centre": "B3", "centre's_charge": 0.89, "centre's_neighbours": [{"atoms": "B3–N2", "group": "NH(B), which leaves", "length_ang": 1.473, "bond_order": 0.88, "charge": -0.81, "hydrogen_bonds_accepted": 0}, {"atoms": "B3–O4", "group": "OH", "length_ang": 1.403, "bond_order": 0.92, "charge": -0.7, "hydrogen_bonds_accepted": 1, "angle_from_the_leaving_atom": 120}, {"atoms": "B3–O5", "group": "OH", "length_ang": 1.407, "bond_order": 0.92, "charge": -0.71, "hydrogen_bonds_accepted": 1, "angle_from_the_leaving_atom": 120}, {"atoms": "B3–O6", "group": "OH₂", "length_ang": 1.99, "bond_order": 0.29, "charge": -0.69, "hydrogen_bonds_accepted": 0, "angle_from_the_leaving_atom": 99}]}, {"point": "intermediate 1", "what": "an adduct", "molecules": "B₂H₇NO₃ + H₃PO₄ + 3 H₂O", "free_energy_at_25_C_kJ_per_mol": {"ωB97M-V": 59.2, "PBE0-D3(BJ)": 54.2, "r²SCAN-D4": 52.7, "LC-ωPBE-D3(BJ)": 55.1, "ωB97M-V in C-PCM": 65.0}, "energy_without_thermal_terms_by_ωB97M-V_kJ_per_mol": 1.0, "centre": "B3", "centre's_charge": 0.88, "centre's_neighbours": [{"atoms": "B3–N2", "group": "NH(B), which leaves", "length_ang": 1.529, "bond_order": 0.77, "charge": -0.83, "hydrogen_bonds_accepted": 1}, {"atoms": "B3–O4", "group": "OH", "length_ang": 1.434, "bond_order": 0.89, "charge": -0.79, "hydrogen_bonds_accepted": 0, "angle_from_the_leaving_atom": 116}, {"atoms": "B3–O5", "group": "OH", "length_ang": 1.441, "bond_order": 0.85, "charge": -0.74, "hydrogen_bonds_accepted": 1, "angle_from_the_leaving_atom": 111}, {"atoms": "B3–O13", "group": "OH₂", "length_ang": 1.626, "bond_order": 0.52, "charge": -0.61, "hydrogen_bonds_accepted": 0, "angle_from_the_leaving_atom": 107}]}, {"point": "saddle 2", "what": "Between the two ends of its descents, H22 moves from O13 to O7 and H23 moves from O10 to N2.", "unstable_mode_per_cm": "1044i", "that_mode_mostly_changes": ["N2–H23", "O10–H23"], "free_energy_at_25_C_kJ_per_mol": {"ωB97M-V": 85.2, "PBE0-D3(BJ)": 71.8, "r²SCAN-D4": 65.9, "LC-ωPBE-D3(BJ)": 74.3, "ωB97M-V in C-PCM": 88.2}, "energy_without_thermal_terms_by_ωB97M-V_kJ_per_mol": 44.9, "centre": "B3", "centre's_charge": 0.87, "centre's_neighbours": [{"atoms": "B3–N2", "group": "NH(B), which leaves", "length_ang": 1.589, "bond_order": 0.66, "charge": -0.83, "hydrogen_bonds_accepted": 1}, {"atoms": "B3–O4", "group": "OH", "length_ang": 1.465, "bond_order": 0.79, "charge": -0.76, "hydrogen_bonds_accepted": 1, "angle_from_the_leaving_atom": 110}, {"atoms": "B3–O5", "group": "OH", "length_ang": 1.45, "bond_order": 0.86, "charge": -0.8, "hydrogen_bonds_accepted": 0, "angle_from_the_leaving_atom": 112}, {"atoms": "B3–O13", "group": "OH", "length_ang": 1.493, "bond_order": 0.72, "charge": -0.71, "hydrogen_bonds_accepted": 1, "angle_from_the_leaving_atom": 105}], "other_changing_bonds": [{"atoms": "N2–H23", "length_ang": 1.356, "bond_order": 0.32}, {"atoms": "O7–H22", "length_ang": 1.086, "bond_order": 0.56}, {"atoms": "O10–H23", "length_ang": 1.178, "bond_order": 0.46}, {"atoms": "O13–H22", "length_ang": 1.373, "bond_order": 0.27}]}, {"point": "intermediate 2", "what": "an adduct", "molecules": "B₂H₇NO₃ + H₃PO₄ + 3 H₂O", "free_energy_at_25_C_kJ_per_mol": {"ωB97M-V": 59.0, "PBE0-D3(BJ)": 55.4, "r²SCAN-D4": 52.3, "LC-ωPBE-D3(BJ)": 53.0, "ωB97M-V in C-PCM": 62.0}, "energy_without_thermal_terms_by_ωB97M-V_kJ_per_mol": 0.7, "centre": "B3", "centre's_charge": 0.9, "centre's_neighbours": [{"atoms": "B3–N2", "group": "NH₂(B), which leaves", "length_ang": 1.736, "bond_order": 0.47, "charge": -0.76, "hydrogen_bonds_accepted": 0}, {"atoms": "B3–O4", "group": "OH", "length_ang": 1.426, "bond_order": 0.9, "charge": -0.78, "hydrogen_bonds_accepted": 0, "angle_from_the_leaving_atom": 109}, {"atoms": "B3–O5", "group": "OH", "length_ang": 1.436, "bond_order": 0.84, "charge": -0.74, "hydrogen_bonds_accepted": 1, "angle_from_the_leaving_atom": 106}, {"atoms": "B3–O13", "group": "OH", "length_ang": 1.458, "bond_order": 0.79, "charge": -0.73, "hydrogen_bonds_accepted": 1, "angle_from_the_leaving_atom": 101}]}, {"point": "saddle 3", "what": "Between the two ends of its descents, B3–N2 breaks.", "unstable_mode_per_cm": "270i", "that_mode_mostly_changes": ["N2–B3"], "free_energy_at_25_C_kJ_per_mol": {"ωB97M-V": 56.3, "PBE0-D3(BJ)": 54.2, "r²SCAN-D4": 49.4, "LC-ωPBE-D3(BJ)": 54.8, "ωB97M-V in C-PCM": 56.9}, "energy_without_thermal_terms_by_ωB97M-V_kJ_per_mol": 1.2, "note": "By ωB97M-V, with the thermal terms, it lies under a neighbouring minimum, and so is no barrier from that side.", "centre": "B3", "centre's_charge": 0.93, "centre's_neighbours": [{"atoms": "B3–N2", "group": "NH₂(B), which leaves", "length_ang": 1.974, "bond_order": 0.3, "charge": -0.76, "hydrogen_bonds_accepted": 0}, {"atoms": "B3–O4", "group": "OH", "length_ang": 1.4, "bond_order": 0.95, "charge": -0.76, "hydrogen_bonds_accepted": 0, "angle_from_the_leaving_atom": 105}, {"atoms": "B3–O5", "group": "OH", "length_ang": 1.409, "bond_order": 0.9, "charge": -0.73, "hydrogen_bonds_accepted": 1, "angle_from_the_leaving_atom": 101}, {"atoms": "B3–O13", "group": "OH", "length_ang": 1.434, "bond_order": 0.83, "charge": -0.73, "hydrogen_bonds_accepted": 1, "angle_from_the_leaving_atom": 98}]}, {"point": "the products' complex", "molecules": "H₃PO₄ + BH₃O₃ + BH₄N + 3 H₂O", "free_energy_at_25_C_kJ_per_mol": {"ωB97M-V": -10.9, "PBE0-D3(BJ)": -13.6, "r²SCAN-D4": -16.6, "LC-ωPBE-D3(BJ)": -9.7, "ωB97M-V in C-PCM": -9.1}, "energy_without_thermal_terms_by_ωB97M-V_kJ_per_mol": -64.8, "centre": "B3", "centre's_charge": 0.99, "centre's_neighbours": [{"atoms": "B3–N2", "group": "NH₂(B), which leaves", "length_ang": 5.519, "bond_order": 0, "charge": -0.78, "hydrogen_bonds_accepted": 0}, {"atoms": "B3–O4", "group": "OH", "length_ang": 1.365, "bond_order": 1.01, "charge": -0.75, "hydrogen_bonds_accepted": 1}, {"atoms": "B3–O5", "group": "OH", "length_ang": 1.367, "bond_order": 1.02, "charge": -0.74, "hydrogen_bonds_accepted": 0}, {"atoms": "B3–O13", "group": "OH", "length_ang": 1.384, "bond_order": 0.94, "charge": -0.72, "hydrogen_bonds_accepted": 1}]}], "barrier": {"at_25_C_kJ_per_mol": {"ωB97M-V": 85.2, "PBE0-D3(BJ)": 71.8, "r²SCAN-D4": 65.9, "LC-ωPBE-D3(BJ)": 74.3, "ωB97M-V in C-PCM": 88.2}, "range_over_the_methods_kJ_per_mol": 22.3, "that_range_as_percent_of_ωB97M-V's_barrier": 26, "by_ωB97M-V_it_runs": "from the separate reactants to saddle 2", "its_parts_by_ωB97M-V_kJ_per_mol": {"energy_in_a_vacuum": -8.0, "the_continuum": 52.9, "zero_point_energy": -13.8, "thermal_enthalpy": -2.2, "minus_T_times_entropy": 56.3}, "the_same_rise_by_the_structures'_B3LYP-D4_kJ_per_mol": 78.6}, "rates": [{"celsius": 25, "barrier_by_ωB97M-V_kJ_per_mol": 85.2, "log10_of_the_rate_per_second_with_1_mol_per_L_of_etchant": {"ωB97M-V": -2.1, "PBE0-D3(BJ)": 0.2, "r²SCAN-D4": 1.2, "LC-ωPBE-D3(BJ)": -0.2, "ωB97M-V in C-PCM": -2.7}, "log10_of_the_dilute_rate_constant_from_the_separate_reactants_by_ωB97M-V_L_per_mol_s": -2.1}, {"celsius": 80, "barrier_by_ωB97M-V_kJ_per_mol": 95.9, "log10_of_the_rate_per_second_with_1_mol_per_L_of_etchant": {"ωB97M-V": -1.3, "PBE0-D3(BJ)": 0.7, "r²SCAN-D4": 1.5, "LC-ωPBE-D3(BJ)": 0.3, "ωB97M-V in C-PCM": -1.8}}, {"celsius": 160, "barrier_by_ωB97M-V_kJ_per_mol": 111.4, "log10_of_the_rate_per_second_with_1_mol_per_L_of_etchant": {"ωB97M-V": -0.5, "PBE0-D3(BJ)": 1.1, "r²SCAN-D4": 1.9, "LC-ωPBE-D3(BJ)": 0.8, "ωB97M-V in C-PCM": -0.8}}], "another_path": {"mechanism": "associative: the centre takes a new group, and the bond breaks afterwards", "points": ["the reactants' complex", "saddle 1", "intermediate 1", {"point": "saddle 4", "what": "Between the two ends of its descents, H23 moves from O10 to N2.", "unstable_mode_per_cm": "1035i", "that_mode_mostly_changes": ["N2–H23", "O10–H23"], "free_energy_at_25_C_kJ_per_mol": {"ωB97M-V": 88.3, "PBE0-D3(BJ)": 79.4, "r²SCAN-D4": 73.4, "LC-ωPBE-D3(BJ)": 81.3, "ωB97M-V in C-PCM": 90.3}, "energy_without_thermal_terms_by_ωB97M-V_kJ_per_mol": 34.0, "centre": "B3", "centre's_charge": 0.88, "centre's_neighbours": [{"atoms": "B3–N2", "group": "NH₂(B), which leaves", "length_ang": 1.578, "bond_order": 0.68, "charge": -0.82, "hydrogen_bonds_accepted": 0}, {"atoms": "B3–O4", "group": "OH", "length_ang": 1.432, "bond_order": 0.89, "charge": -0.79, "hydrogen_bonds_accepted": 0, "angle_from_the_leaving_atom": 115}, {"atoms": "B3–O5", "group": "OH", "length_ang": 1.447, "bond_order": 0.84, "charge": -0.76, "hydrogen_bonds_accepted": 1, "angle_from_the_leaving_atom": 108}, {"atoms": "B3–O13", "group": "OH₂", "length_ang": 1.553, "bond_order": 0.6, "charge": -0.61, "hydrogen_bonds_accepted": 0, "angle_from_the_leaving_atom": 104}], "other_changing_bonds": [{"atoms": "N2–H23", "length_ang": 1.27, "bond_order": 0.4}, {"atoms": "O10–H23", "length_ang": 1.253, "bond_order": 0.38}]}, {"point": "intermediate 3", "what": "an adduct", "molecules": "B₂H₈NO₃⁺ + H₂PO₄⁻ + 3 H₂O", "free_energy_at_25_C_kJ_per_mol": {"ωB97M-V": 77.2, "PBE0-D3(BJ)": 73.7, "r²SCAN-D4": 69.5, "LC-ωPBE-D3(BJ)": 72.1, "ωB97M-V in C-PCM": 85.1}, "energy_without_thermal_terms_by_ωB97M-V_kJ_per_mol": 14.4, "centre": "B3", "centre's_charge": 0.9, "centre's_neighbours": [{"atoms": "B3–N2", "group": "NH₂(B), which leaves", "length_ang": 1.694, "bond_order": 0.52, "charge": -0.76, "hydrogen_bonds_accepted": 0}, {"atoms": "B3–O4", "group": "OH", "length_ang": 1.414, "bond_order": 0.92, "charge": -0.77, "hydrogen_bonds_accepted": 0, "angle_from_the_leaving_atom": 111}, {"atoms": "B3–O5", "group": "OH", "length_ang": 1.426, "bond_order": 0.87, "charge": -0.75, "hydrogen_bonds_accepted": 1, "angle_from_the_leaving_atom": 108}, {"atoms": "B3–O13", "group": "OH₂", "length_ang": 1.506, "bond_order": 0.67, "charge": -0.61, "hydrogen_bonds_accepted": 0, "angle_from_the_leaving_atom": 102}]}, {"point": "saddle 5", "what": "Between the two ends of its descents, B3–N2 breaks and H22 moves from O13 to O7.", "unstable_mode_per_cm": "300i", "that_mode_mostly_changes": ["N2–B3"], "free_energy_at_25_C_kJ_per_mol": {"ωB97M-V": 79.0, "PBE0-D3(BJ)": 75.1, "r²SCAN-D4": 68.0, "LC-ωPBE-D3(BJ)": 78.6, "ωB97M-V in C-PCM": 84.8}, "energy_without_thermal_terms_by_ωB97M-V_kJ_per_mol": 20.3, "centre": "B3", "centre's_charge": 0.94, "centre's_neighbours": [{"atoms": "B3–N2", "group": "NH₂(B), which leaves", "length_ang": 2.027, "bond_order": 0.28, "charge": -0.77, "hydrogen_bonds_accepted": 0}, {"atoms": "B3–O4", "group": "OH", "length_ang": 1.384, "bond_order": 0.99, "charge": -0.74, "hydrogen_bonds_accepted": 0, "angle_from_the_leaving_atom": 105}, {"atoms": "B3–O5", "group": "OH", "length_ang": 1.393, "bond_order": 0.94, "charge": -0.72, "hydrogen_bonds_accepted": 1, "angle_from_the_leaving_atom": 100}, {"atoms": "B3–O13", "group": "OH₂", "length_ang": 1.455, "bond_order": 0.74, "charge": -0.62, "hydrogen_bonds_accepted": 0, "angle_from_the_leaving_atom": 98}], "other_changing_bonds": [{"atoms": "O7–H22", "length_ang": 1.416, "bond_order": 0.24}, {"atoms": "O13–H22", "length_ang": 1.065, "bond_order": 0.57}]}, "the products' complex"], "barrier_at_25_C_kJ_per_mol": {"ωB97M-V": 88.3, "PBE0-D3(BJ)": 79.4, "r²SCAN-D4": 73.4, "LC-ωPBE-D3(BJ)": 81.3, "ωB97M-V in C-PCM": 90.3}}, "net_reaction": {"about": "That bond's reaction with the neutral reagent, between separate molecules in the continuum with no explicit water, each at 1 mol/L but for water, which is pure. Against eight measured equilibria, ωB97M-V's net reactions are 28 kJ/mol (109%) too favourable for the four in which HF replaces a borate's OH, and 6 (47%) off on average for the rest.", "smiles": "BNB(O)O + O >> BN + OB(O)O", "free_energy_at_25_C_kJ_per_mol": {"ωB97M-V": -46.1, "PBE0-D3(BJ)": -44.9, "r²SCAN-D4": -48.3, "LC-ωPBE-D3(BJ)": -45.9, "CCSD(T)": -44.0, "ωB97M-V in C-PCM": -50.4}, "energy_without_thermal_terms_by_ωB97M-V_kJ_per_mol": -34.2}, "other_saddles_or_held_points": {"about": "These are the structures' own B3LYP-D4 energies, with no thermal terms, above the reactants' complex. None is on the paths above.", "list": [{"between": ["intermediate 1", "an adduct"], "is_a_saddle": true, "energy_kJ_per_mol": 31.5, "changing_bonds_ang": ["O–H 1.15", "O–H 1.28"]}, {"between": ["intermediate 3", "a side reaction's product"], "is_a_saddle": true, "energy_kJ_per_mol": 50.9, "changing_bonds_ang": ["B–O 2.77", "O–H 1.21", "O–H 1.22"]}, {"between": ["intermediate 1", "a side reaction's product"], "is_a_saddle": true, "energy_kJ_per_mol": 71.4, "changing_bonds_ang": ["N–H 1.26", "O–H 1.46", "O–H 1.26", "O–H 1.05"]}, {"between": ["an adduct", "a side reaction's product"], "is_a_saddle": true, "energy_kJ_per_mol": 87.8, "changing_bonds_ang": ["N–H 1.33", "O–H 1.07", "O–H 1.19", "O–H 1.42"]}]}, "starts_in_the_search": 8440, "series": ["B(OH)₂ bound to a bridge, in which what changes is the group that leaves", "B(OH)₂–NHBH₂ with each etchant"], "structures_ang": {"the separate cluster": ["B -0.604 -0.347 1.533", "N -0.762 0.022 0.189", "B 0.269 0.190 -0.817", "O 1.601 -0.003 -0.561", "O -0.127 0.558 -2.077", "H 0.505 -0.570 1.964", "H -1.569 -0.442 2.252", "H -1.710 0.199 -0.141", "H 1.787 -0.260 0.355", "H 0.612 0.653 -2.698"], "the reactants' complex": ["B 0.057 1.391 3.728", "N 0.905 1.160 2.634", "B 0.750 1.644 1.278", "O -0.322 2.418 0.901", "O 1.662 1.362 0.296", "O 3.509 -0.421 0.961", "O 1.980 -2.292 -0.321", "P 0.748 -1.772 -0.965", "O 0.905 -0.348 -1.638", "O 0.287 -2.687 -2.144", "O -0.410 -1.650 0.093", "O -1.758 1.972 -1.442", "O -2.016 -2.069 -3.115", "O -2.539 -0.532 -0.918", "H 0.319 0.921 4.808", "H -0.938 2.065 3.580", "H -1.264 -1.217 -0.242", "H -0.947 2.592 1.623", "H 2.421 0.780 0.588", "H 3.043 -1.164 0.503", "H 4.358 -0.328 0.502", "H -1.153 1.958 -2.200", "H 1.144 0.375 -0.993", "H -0.626 -2.471 -2.560", "H -1.193 2.183 -0.666", "H 1.734 0.589 2.800", "H -2.372 -1.525 -2.370", "H -2.607 -2.834 -3.188", "H -2.309 0.420 -1.119", "H -3.367 -0.520 -0.415"], "saddle 1": ["B -1.192 -3.788 2.817", "N -0.605 -3.336 1.636", "B -0.892 -2.095 0.897", "O -1.982 -1.298 1.278", "O -0.641 -2.019 -0.485", "O 0.647 -0.994 1.512", "O -0.728 0.382 -1.661", "P -0.893 1.530 -0.548", "O -2.212 1.153 0.252", "O 0.300 1.439 0.399", "O -1.097 2.832 -1.250", "O 2.397 2.171 -0.820", "O 1.171 4.227 -1.742", "O 1.928 0.469 -2.715", "H -2.052 -3.122 3.354", "H -0.850 -4.839 3.307", "H 0.122 -3.920 1.224", "H -2.265 -1.446 2.193", "H 0.075 -2.594 -0.790", "H 0.632 -0.904 2.478", "H 0.557 -0.070 1.153", "H -0.685 -0.540 -1.271", "H -2.171 0.254 0.693", "H 1.604 1.853 -0.224", "H 2.351 1.524 -1.609", "H 2.045 3.063 -1.191", "H 0.280 3.817 -1.571", "H 1.208 5.021 -1.186", "H 0.970 0.394 -2.515", "H 1.976 0.835 -3.612"], "intermediate 1": ["B -0.238 -2.423 0.393", "N 0.852 -1.666 0.836", "B 0.922 -0.720 2.035", "O 0.801 -1.333 3.325", "O 2.085 0.126 1.956", "O -2.484 -0.024 -3.349", "O -0.777 1.408 -0.362", "P 0.165 1.342 -1.529", "O 1.257 2.452 -1.530", "O 0.896 -0.061 -1.571", "O -0.506 1.532 -2.918", "O -3.018 -0.221 -0.696", "O -0.353 0.283 1.928", "O 2.733 2.330 0.530", "H -0.085 -3.294 -0.432", "H -1.344 -2.188 0.827", "H 1.775 -1.979 0.530", "H 0.229 -2.112 3.311", "H 2.344 0.428 2.839", "H -1.293 0.896 -3.126", "H -2.761 -0.222 -2.415", "H -0.494 0.732 1.028", "H 0.833 -0.592 -0.733", "H -2.772 -1.071 -0.299", "H -2.261 0.372 -0.487", "H -2.198 -0.873 -3.723", "H -1.194 -0.144 2.164", "H 2.456 1.513 1.026", "H 1.866 2.441 -0.691", "H 2.564 3.069 1.135"], "saddle 2": ["B -0.965 -2.066 0.808", "N 0.175 -1.287 1.180", "B 0.174 -0.165 2.304", "O 1.445 0.562 2.287", "O -0.021 -0.721 3.630", "O -1.768 -0.609 -3.613", "O -1.094 1.604 -0.391", "P 0.095 1.303 -1.332", "O 1.160 2.432 -1.272", "O 0.712 -0.060 -0.969", "O -0.383 1.344 -2.801", "O 0.060 -2.315 -2.595", "O -0.920 0.775 1.917", "O 2.138 2.777 1.025", "H -0.815 -3.176 0.357", "H -2.066 -1.586 0.902", "H 1.036 -1.839 1.230", "H 2.139 0.104 2.781", "H -0.810 -1.277 3.676", "H -0.979 0.561 -3.145", "H -1.185 -1.362 -3.327", "H -1.018 1.263 0.637", "H 0.424 -0.609 0.033", "H 0.390 -1.599 -2.014", "H -0.277 -2.990 -1.985", "H -1.804 -0.652 -4.581", "H -1.003 1.494 2.562", "H 1.868 1.959 1.539", "H 1.569 2.609 -0.325", "H 1.724 3.525 1.483"], "intermediate 2": ["B -0.909 -2.126 0.908", "N 0.452 -1.605 0.842", "B 0.762 -0.526 2.166", "O 0.873 -1.294 3.363", "O 1.997 0.135 1.851", "O -2.371 0.062 -3.619", "O -1.098 1.507 -0.135", "P -0.077 1.479 -1.333", "O 0.904 2.690 -1.181", "O 0.616 0.158 -1.447", "O -0.904 1.900 -2.587", "O -0.679 -1.873 -2.762", "O -0.386 0.368 2.077", "O 2.365 2.616 0.917", "H -1.130 -3.077 1.609", "H -1.771 -1.569 0.288", "H 1.179 -2.317 0.952", "H 0.024 -1.640 3.672", "H 2.773 -0.328 2.196", "H -1.519 1.180 -2.986", "H -3.236 -0.006 -3.185", "H -0.796 1.057 0.729", "H 0.633 -1.033 -0.001", "H -1.064 -2.470 -2.103", "H -0.176 -1.202 -2.239", "H -1.866 -0.747 -3.338", "H -0.368 1.030 2.784", "H 2.227 1.712 1.310", "H 1.491 2.676 -0.336", "H 2.054 3.243 1.589"], "saddle 3": ["B -0.944 -2.180 0.913", "N 0.390 -1.685 0.774", "B 0.779 -0.453 2.266", "O 0.873 -1.277 3.394", "O 2.001 0.105 1.840", "O -2.351 0.054 -3.636", "O -1.130 1.464 -0.129", "P -0.104 1.496 -1.325", "O 0.835 2.737 -1.143", "O 0.632 0.204 -1.467", "O -0.950 1.920 -2.566", "O -0.618 -1.850 -2.790", "O -0.359 0.408 2.123", "O 2.405 2.601 0.879", "H -1.144 -3.146 1.604", "H -1.844 -1.591 0.374", "H 1.153 -2.345 0.928", "H 0.010 -1.546 3.739", "H 2.777 -0.395 2.134", "H -1.539 1.188 -2.983", "H -3.219 -0.043 -3.214", "H -0.801 1.046 0.733", "H 0.577 -1.064 -0.026", "H -0.977 -2.458 -2.126", "H -0.125 -1.169 -2.271", "H -1.828 -0.746 -3.358", "H -0.378 1.087 2.815", "H 2.263 1.704 1.278", "H 1.461 2.697 -0.330", "H 2.156 3.235 1.570"], "the products' complex": ["B -3.152 1.487 0.400", "N -2.170 2.407 0.053", "B 0.764 -1.736 2.219", "O 1.342 -2.320 1.129", "O 0.901 -2.264 3.472", "O -1.618 1.232 -2.868", "O 0.673 1.161 0.136", "P 1.269 0.420 -1.129", "O 2.826 0.569 -1.099", "O 0.808 -1.005 -1.168", "O 0.875 1.294 -2.352", "O -1.860 -1.278 -1.828", "O 0.032 -0.572 2.060", "O 3.929 -1.104 0.553", "H -4.308 1.840 0.466", "H -2.839 0.341 0.626", "H -2.364 3.391 -0.114", "H 1.103 -1.888 0.267", "H 1.412 -3.088 3.488", "H -0.137 1.304 -2.581", "H -2.034 1.802 -2.196", "H 0.414 0.548 0.884", "H -1.178 2.172 0.018", "H -0.919 -1.272 -1.533", "H -2.373 -1.171 -1.011", "H -1.821 0.310 -2.554", "H -0.348 -0.221 2.881", "H 3.171 -1.626 0.888", "H 3.294 -0.057 -0.444", "H 4.308 -0.676 1.337"], "saddle 4": ["B -0.882 -3.170 -0.334", "N 0.290 -2.340 -0.195", "B 0.542 -1.397 1.046", "O 0.611 -2.070 2.307", "O 1.756 -0.646 0.812", "O -0.415 2.984 0.521", "O -1.134 0.886 -1.110", "P -0.291 0.528 -2.310", "O 0.905 1.523 -2.509", "O 0.198 -0.922 -2.277", "O -1.058 0.775 -3.683", "O 2.040 1.871 -0.234", "O -0.696 -0.458 1.072", "O -0.519 1.482 2.777", "H -0.802 -4.218 -0.922", "H -1.933 -2.776 0.099", "H 1.155 -2.846 -0.411", "H -0.194 -2.561 2.519", "H 2.267 -0.572 1.631", "H -1.790 0.156 -3.849", "H -0.770 3.857 0.297", "H -0.887 0.051 0.215", "H 0.211 -1.596 -1.221", "H 1.929 0.969 0.162", "H 1.321 2.406 0.168", "H -0.786 2.351 -0.139", "H -0.638 0.242 1.809", "H -1.316 1.615 3.313", "H 1.427 1.689 -1.636", "H -0.544 2.186 2.081"], "intermediate 3": ["B -1.083 -3.156 -0.031", "N 0.226 -2.504 -0.140", "B 0.520 -1.373 1.086", "O 0.635 -2.010 2.344", "O 1.689 -0.640 0.726", "O -0.603 2.944 0.385", "O -1.063 0.749 -1.169", "P -0.235 0.433 -2.407", "O 0.952 1.484 -2.519", "O 0.242 -0.980 -2.529", "O -1.091 0.745 -3.726", "O 1.968 1.949 -0.155", "O -0.696 -0.488 1.003", "O -0.776 1.473 2.647", "H -2.009 -2.671 -0.620", "H -1.192 -4.123 0.672", "H 1.010 -3.159 -0.041", "H -0.165 -2.468 2.637", "H 2.499 -1.042 1.070", "H -1.473 1.639 -3.754", "H -1.033 3.771 0.120", "H -0.852 -0.006 0.094", "H 0.325 -1.971 -1.033", "H 1.874 1.047 0.235", "H 1.194 2.449 0.182", "H -0.877 2.256 -0.272", "H -0.707 0.243 1.726", "H -0.727 2.166 1.940", "H 1.404 1.679 -1.630", "H 0.044 1.565 3.157"], "saddle 5": ["B -1.084 -3.235 -0.006", "N 0.197 -2.656 -0.244", "B 0.580 -1.257 1.174", "O 0.693 -1.961 2.359", "O 1.734 -0.678 0.651", "O -0.553 2.946 0.414", "O -0.994 0.737 -1.138", "P -0.221 0.444 -2.421", "O 0.980 1.477 -2.539", "O 0.215 -0.970 -2.617", "O -1.133 0.828 -3.683", "O 2.014 1.970 -0.186", "O -0.623 -0.457 1.002", "O -0.987 1.449 2.614", "H -2.051 -2.740 -0.526", "H -1.182 -4.170 0.748", "H 1.019 -3.236 -0.072", "H -0.151 -2.269 2.720", "H 2.546 -1.137 0.913", "H -1.498 1.729 -3.655", "H -0.954 3.782 0.135", "H -0.761 0.019 0.060", "H 0.301 -2.076 -1.093", "H 1.944 1.068 0.199", "H 1.237 2.453 0.170", "H -0.824 2.266 -0.251", "H -0.758 0.274 1.735", "H -0.851 2.162 1.937", "H 1.432 1.682 -1.655", "H -0.265 1.553 3.254"]}, "run_times": ["search by a learned potential (OrbMol-v2) plus a model of solvation (30 atoms): 947 s on 32 vCPUs (Intel Xeon).", "convergence of saddles, with the descents to their ends, by B3LYP-D4 in C-PCM water, in PySCF, 11 runs (30 atoms): 498 to 2,201 s each on 8 vCPUs (AMD EPYC, Intel Xeon).", "relaxation of the lowest candidates by B3LYP-D4 in C-PCM water, in PySCF, 9 runs (20 to 30 atoms): 65 to 753 s each on 8 vCPUs (AMD EPYC, Intel Xeon).", "vibrations by B3LYP-D4 in C-PCM water, in PySCF, 12 runs (30 atoms): 516 to 889 s each on 32 vCPUs (AMD EPYC, Intel Xeon).", "def2-TZVPD single points in PySCF, in four functionals in SMD water, and in ωB97M-V also in C-PCM and a vacuum, 13 runs (30 atoms): 733 to 1,109 s each on 8 vCPUs (AMD EPYC, Intel Xeon).", "search by a learned potential (OrbMol-v2) plus a model of solvation, 4 runs (3 to 10 atoms): 10 to 325 s each on 4 vCPUs (AMD EPYC, Intel Xeon).", "relaxation of the lowest candidates by B3LYP-D4 in C-PCM water, in PySCF, 4 runs (3 to 10 atoms): 17 to 65 s each on 4 vCPUs (AMD EPYC).", "vibrations by B3LYP-D4 in C-PCM water, in PySCF, 4 runs (3 to 10 atoms): 7 to 98 s each on 4 vCPUs (AMD EPYC).", "search by a learned potential (OrbMol-v2) plus a model of solvation, 2 runs (20 atoms): 369 to 636 s each on 16 vCPUs (AMD EPYC, Intel Xeon).", "vibrations by B3LYP-D4 in C-PCM water, in PySCF, 2 runs (20 atoms): 343 to 352 s each on 16 vCPUs (AMD EPYC, Intel Xeon).", "def2-TZVPD single points in PySCF, in four functionals in SMD water, and in ωB97M-V also in C-PCM and a vacuum, 6 runs (3 to 20 atoms): 18 to 464 s each on 4 vCPUs (AMD EPYC, Intel Xeon)."]}